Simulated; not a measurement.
{"step": "Zr(N(CH3)2)3(Cp)* → Zr(N(CH3)2)3* + (Cp)*", "abbreviations": {"Cp": "cyclopentadienyl, C5H5"}, "face": "D0₂₃-ZrAl₃(110)", "about": "Part of a network of reactions for the thermal atomic layer deposition of ZrAl3 on itself. The slab was cut from the crystal at rev-vdW-DF2's lattice (a = 4.007, c = 17.296 Å), and is 8.6 Å thick, with its lowest 57% of atoms held and Al outermost. In rev-vdW-DF2 it had the lowest surface energy of 26 endings of 5 low-index faces that aren't polar, each in its smallest cell, at chemical potentials midway between those of the film's equilibria with its two neighbouring solids. In rev-vdW-DF2's tests of this slab with Cl, CO and an adatom, a finer k-mesh than the energies' moved an energy of adsorption by up to 0.03 eV (1.9%), a wider cell (where the site was the same) by 0.01 eV (0.7%), and more held layers by 0.05 eV (3.6%), where the percentages are of those energies' mean size. The film is taken to be this form of the crystal, though it may grow in another, or be amorphous.", "method": "Plane-wave PAW DFT in our DFT code. rev-vdW-DF2 made the structures and vibrations, from starts that learned potentials proposed, and r²SCAN+rVV10, optB88-vdW and RPBE are single points on those structures. optB88-vdW is close kin to rev-vdW-DF2, so their agreement shows little, and RPBE has no dispersion, so it binds large fragments too weakly. A star marks what is adsorbed. Each fragment is alone in its cell on a clean face, where a film that grows is crowded and rough. Energies are electronic, with no zero-point energy unless they say so. The slab is Al110Zr30, with its lowest 80 atoms held, in a cell of 2.45 nm² by 27.5 Å, with a dipole correction. Its k-mesh is 2×2 shifted for structures and 2×2 shifted for energies, which are extrapolated from a Gaussian smearing of 0.2 eV. Each energy had a search for lower electronic states. rev-vdW-DF2's also tested for a magnet, and the other methods have spin only where it found one. Wavenumbers are with the slab held still, so by the reduced mass the stretch of a bond to one of its atoms is too low, by up to about half where that atom is much the lighter. Reactants and products are each at their lowest found, and apart, from runs that aren't among those timed here. For a metal complex that any cycle doses, a whole silane, H2, O2, O3 and N2O, that is only among the forms in which it lands from the gas. Free molecules and solids were relaxed in rev-vdW-DF2 too, in cells and meshes of their own, and each method has one cutoff for them and the slab. Atoms count as bonded within 1.22 times the sum of their covalent radii plus 0.1 Å, and hollows of different stacking aren't told apart.", "search": "The learned potential PET-MAD began 64 scans, and refined the lowest. Another learned potential climbed from 32 copies of the lowest tops. DFT tried 4 of the lowest paths, and a lower one may exist. Moves between sites and conformers are taken to be faster than the step. One calculator jumped between all these structures, which is the likely cause of any warning on its trajectory's energy.", "known_errors": ["Against 15 barriers of small molecules on Ru, Rh, Ir and NiAl, derived from measurements (three are those of functionals that match molecular beams, one of them RPBE), the mean absolute error was 0.41 eV (46% of the mean size) in rev-vdW-DF2, 0.50 (55%) in r²SCAN+rVV10, 0.35 (39%) in optB88-vdW and 0.16 (18%) in RPBE. On average rev-vdW-DF2 put the 7 from the gas 0.56 eV (77%) too low, the 5 splittings on the surface 0.29 eV (31%) too low and the 3 recombinations 0.28 eV (22%) too high. In rev-vdW-DF2, 29 differences between them of over 0.2 eV (0.87 on average) were 58% off, and 86% had the right sign. So rev-vdW-DF2 missed our pass mark (0.2 eV and 25%, with differences under 50% off and 85% right in sign). RPBE met it. Trends between faces are barely tested. No measured case had a halogen, a precursor or a large ligand, or was on Mo or a silicide.", "In all 26 whole reactions that were checked against tabulated enthalpies (of metal halides, carbonyls and RuO₄), all four methods put the way from the gaseous precursor to the film too far uphill, by a mean 1.6 to 1.9 eV a molecule (47% to 57% of the mean size). Their spread doesn't show this error, and how it's shared among the steps is unknown.", "A random 162 steps were searched again on PET-MAD alone, about three times as hard and from another seed. In rev-vdW-DF2 its top was over 0.1 eV lower (about 14% of a typical barrier) in 24, and that much higher in 11. Only 10 of the lower ones were converged saddles that lead to the products, and those were at most 0.5 eV lower.", "As a test of the program alone, VASP made r²SCAN+rVV10 single points on the same structures for 1099 steps of smaller fragments without spin. Its barriers differed from our DFT code's by a mean 0.004 eV (0.6% of their mean size), and by at most 0.03."], "outcome": "On the lowest proposed path DFT couldn't converge this step's saddle, so the barrier is only an estimate, which may be too high or too low. The top is no stationary point: DFT relaxed it with its reacting coordinates held where PET-MAD's path was highest, and with springs on any other bond within the adsorbate that was about to part. Its distances from the slab were held too, as a first relaxation slid away from that point or was otherwise unsound. ", "reaction_energy_eV": {"rev-vdW-DF2": -0.72, "r²SCAN+rVV10": -0.68, "optB88-vdW": -0.64, "RPBE": -0.85, "range": "0.21 eV, 29% of their mean size (0.08 eV without RPBE)", "signs": "agree"}, "in_rev-vdW-DF2": {"apart": {"Zr(N(CH3)2)3(Cp)*": "Zr to 2 Al; N to 1 Al (×2)", "Zr(N(CH3)2)3*": "Zr to 4 Al and 1 Zr; N to 1 Al (×2)", "(Cp)*": "C to 1 Al (×2)"}, "at_the_top": {"bonds_to_the_slab_Å": {"Zr1–Al(s)": [2.89, 2.98, 3.1, 3.48], "Zr1–Zr(s)": [3.06], "N6–Al(s)": [2.02], "N15–Al(s)": [2.04], "N24–Al(s)": [1.99]}, "own_bonds_Å": {"Zr1–N6": 2.31, "C2–N6": 1.48, "N6–C7": 1.48, "Zr1–C11": 2.66, "Zr1–H12": 2.3, "Zr1–N15": 2.19, "C11–N15": 1.47, "N15–C16": 1.48, "Zr1–N24": 2.2, "C20–N24": 1.48, "Zr1–C25": 2.89, "N24–C25": 1.48, "C29–C31": 1.42, "C31–C33": 1.42, "C33–C35": 1.43, "C29–C37": 1.42, "C35–C37": 1.41}, "bader_charge_e": -1.27, "bader_charges_e": {"Zr1": 1.54, "C2": 0.28, "N6": -1.37, "C7": 0.27, "C11": 0.23, "N15": -1.35, "C16": 0.29, "C20": 0.29, "N24": -1.38, "C25": 0.24, "C29": -0.09, "C31": -0.1, "C33": -0.11, "C35": -0.1, "C37": -0.09}, "work_function_eV": {"clean": 4.21, "with_it": 4.48}, "d_band_centre_of_the_bonded_atoms_when_clean_eV": 1.24, "largest_move_of_a_slab_atom_Å": 0.25, "wavenumbers_cm-1": "53i 42i 44 52 53 60 75 89 99 110 116 137 145 152 172 179 192 206 206 219 229 234 241 248 252 265 274 283 324 342 348 387 404 465 479 485 580 588 649 665 682 686 699 811 822 869 873 886 934 946 993 1000 1005 1027 1031 1060 1064 1064 1070 1087 1098 1112 1122 1123 1126 1187 1198 1203 1208 1210 1246 1352 1373 1378 1383 1401 1401 1404 1408 1413 1415 1422 1423 1431 1435 1442 1443 1450 1453 1458 1481 2699 2850 2862 2877 2896 2897 2902 2926 2928 2959 2963 2968 2970 2977 2984 2993 3016 3030 3088 3092 3106 3111 3124"}}, "notes": ["Zr(N(CH3)2)3(Cp)* is taken as it lands from the gas, with no full bond from its Zr to the slab. A form with one may be much lower, and may be the one in which it lands on another face.", "Whatever has over nine atoms other than H is in a wider cell than the rest. Each energy is taken against its own cell's clean slab.", "In RPBE the reactant lies above the free molecule at this structure, so that method's rates here mean little."], "run_times": ["a search for a fragment's poses with the learned potential PET-MAD (178 atoms): 3,676 s on 16 vCPUs (Intel Xeon).", "a search for a step's saddles with the learned potential PET-MAD (178 atoms): 9,554 s on 16 vCPUs (AMD EPYC).", "rev-vdW-DF2 search for a saddle and its ends in our DFT code, with the learned potential PET-MAD choosing the steps (178 atoms): 4,466 s on 16 vCPUs (Intel Xeon).", "rev-vdW-DF2 relaxation of a slab in our DFT code (140 atoms): 65 s on 16 vCPUs (AMD EPYC).", "rev-vdW-DF2 single point on a slab in our DFT code, with a search for lower electronic states, 3 runs (140 to 178 atoms): 54 to 1,237 s each on 16 vCPUs (AMD EPYC, Intel Xeon).", "r²SCAN+rVV10 single point on a slab in our DFT code, with a search for lower electronic states, 2 runs (140 to 178 atoms): 167 to 318 s each on 16 vCPUs (AMD EPYC, Intel Xeon).", "optB88-vdW single point on a slab in our DFT code, with a search for lower electronic states, 2 runs (140 to 178 atoms): 63 to 87 s each on 16 vCPUs (AMD EPYC, Intel Xeon).", "RPBE single point on a slab in our DFT code, with a search for lower electronic states, 2 runs (140 to 178 atoms): 33 to 49 s each on 16 vCPUs (AMD EPYC).", "searches for saddles and their ends with a learned potential, and not DFT (178 atoms): 32 s on one shared H100.", "rev-vdW-DF2 relaxation of a held top in our DFT code, with the learned potential PET-MAD choosing the steps (178 atoms): 163 s on 16 vCPUs (Intel Xeon).", "rev-vdW-DF2 force constants of an adsorbate by finite differences in our DFT code, 7 runs (178 atoms): 1,637 to 3,702 s each on 16 vCPUs (Intel Xeon)."]}